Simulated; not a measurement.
{"formula": "Rb4TiO4", "space_group": "P-1", "property": "electric field gradients and quadrupole couplings", "method": {"name": "r²SCAN", "program": "dft", "known_error": "In our tests on 74 crystals, 83 quadrupole couplings of various elements lay typically 10% from the measured ones, and within 25% four times in five, though small ones can be far off."}, "notes": ["The gradients are for atoms at rest. Vzz is the tensor's principal value of largest size. A coupling is the size of eQVzz/h, for the isotope's tabulated quadrupole moment Q (Stone, IAEA, INDC(NDS)-0833, 2021). A site's number counts its element's sites in the structure's order.", "The remaining notes are on the crystal's structure and ground state.", "In a wide-gap oxide of Ti, V, Nb, Ta, Mo or W, the gap in r²SCAN is typically 0 to 15% below the measured edge of absorption, by our tests."], "caution": "Some of these results are doubtful; see the notes after them.", "values": {"sites": {"Rb1": {"Vzz_1e21_V_per_m2": 9.73, "asymmetry": 0.57, "isotope": "87Rb", "quadrupole_coupling_size_MHz": 31.4, "highest_NQR_line_MHz": 16.5}, "Rb2": {"Vzz_1e21_V_per_m2": -6.83, "asymmetry": 0.32, "isotope": "87Rb", "quadrupole_coupling_size_MHz": 22.0, "highest_NQR_line_MHz": 11.2}, "Rb3": {"Vzz_1e21_V_per_m2": 6.93, "asymmetry": 0.16, "isotope": "87Rb", "quadrupole_coupling_size_MHz": 22.4, "highest_NQR_line_MHz": 11.2}, "Rb4": {"Vzz_1e21_V_per_m2": 7.46, "asymmetry": 0.72, "isotope": "87Rb", "quadrupole_coupling_size_MHz": 24.1, "highest_NQR_line_MHz": 13.1}, "Ti": {"Vzz_1e21_V_per_m2": 1.9, "asymmetry": 0.91, "Vzz_axis": "at 22° to its shortest bond (to O)", "isotope": "49Ti", "quadrupole_coupling_size_MHz": 11.4, "highest_NQR_line_MHz": 2.22}, "O1": {"Vzz_1e21_V_per_m2": 0.67, "asymmetry": 0.76, "isotope": "17O", "quadrupole_coupling_size_MHz": 0.413, "highest_NQR_line_MHz": 0.114}, "O2": {"Vzz_1e21_V_per_m2": 0.94, "asymmetry": 0.98, "isotope": "17O", "quadrupole_coupling_size_MHz": 0.585, "highest_NQR_line_MHz": 0.155}, "O3": {"Vzz_1e21_V_per_m2": -1.03, "asymmetry": 0.34, "isotope": "17O", "quadrupole_coupling_size_MHz": 0.641, "highest_NQR_line_MHz": 0.188}, "O4": {"Vzz_1e21_V_per_m2": 1.11, "asymmetry": 0.31, "isotope": "17O", "quadrupole_coupling_size_MHz": 0.69, "highest_NQR_line_MHz": 0.203}}}, "structure": {"cell": {"a": 6.692, "b": 6.737, "c": 9.86, "alpha": 72.07, "beta": 79.43, "gamma": 66.09}, "sites": [["Rb", "2i", 0.2165, 0.4647, 0.1251], ["Rb", "2i", 0.2439, 0.2675, 0.5353], ["Rb", "2i", 0.2491, 0.9116, 0.3437], ["Rb", "2i", 0.2792, 0.007, 0.9395], ["Ti", "2i", 0.2662, 0.6571, 0.7477], ["O", "2i", 0.0522, 0.7911, 0.8722], ["O", "2i", 0.1207, 0.6685, 0.6035], ["O", "2i", 0.431, 0.3682, 0.8419], ["O", "2i", 0.4419, 0.8224, 0.6865]], "relaxed_in": "r²SCAN", "starting_structure": "a calculated one from the Materials Project"}, "ground_state": {"method": "r²SCAN", "program": "dft", "energy_above_hull_meV_per_atom": 0, "magnetic_order": "none"}, "notes_on_the_results": {"notes": ["Where the asymmetry is near 1, Vzz's sign and axis say little."]}, "run_times": {"this_property": ["r²SCAN single point with electric field gradients (18 atoms, 120 k-points): 19 s on 16 vCPUs (Intel Xeon)."]}}